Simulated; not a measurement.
{"formula": "La2Co12Si7", "space_group": "P-6", "property": "orbital make-up of the electronic states", "method": {"name": "r²SCAN, with Löwdin's projections of the states", "program": "our DFT code", "known_error": "In our tests on 61 crystals, our DFT code and VASP agreed within 0.05 eV on a centre and 1 point on a share nine times in ten, but another choice of orbitals often changes a share by 10 to 60% of itself, and typically moves a centre by 0.1 eV, or by 0.3 for an early metal's d and 0.7 for a metal's p."}, "notes": ["Our DFT code projects the states on free atoms' orbitals, made orthogonal by Löwdin's method, and our own script averages over energy, so counts and shares are approximate.", "A shell's centre is the mean energy of the middle 80% of its filled states, over all its element's atoms, and its marks are the means around their 10% and 90% points. Its count includes its share of the bonds, so a formally empty shell has one too.", "Energies are from the Fermi level, and states are counted down to −12 eV, or −17 for La 5d and Si 3p. A shell may have gaps between its marks, so its centre is a mean and needn't be a level. Weight in a distant band can pull a mark far out, and the centre too.", "Densities of states are of both spins, and are converged to about 5%, except beside narrow peaks and in dips. Those at the Fermi level are averaged over about 0.1 eV, so beside a steep edge they take in its tail.", "The rest of the states lies in shells that aren't named, such as most elements' outer s, or in no orbital, as between the atoms. Most metals' empty p shells aren't projected on, so their neighbours' counts and shares take in part of that weight.", "The d shell of La is wide enough to take in part of the neighbours' states, so its weight in the filled states and at the Fermi level can be too high.", "The f shell of La is empty in the free atom, so its count is mixed in from other states, and its weight in the filled states and at the Fermi level depends much on the projection.", "The remaining notes are on the crystal's structure and ground state.", "r²SCAN puts the magnetic metals Cr, Fe and Co too low in energy beside many of their compounds, so one that has been made can seem unstable, most of all where that element is among its competing phases.", "r²SCAN can give a metal moments that are too large, or that the real one lacks, and can choose the wrong order."], "caution": "The crystal's structure or ground state is in some doubt; see the notes after the results.", "structure": {"cell": {"a": 9.156, "c": 3.758}, "sites": [["La", "1a", 0, 0, 0], ["La", "1d", "1/3", "2/3", 0.5], ["Co", "3j", 0.105, 0.3884, 0], ["Co", "3j", 0.3929, 0.1977, 0], ["Co", "3k", 0.0403, 0.7591, 0.5], ["Co", "3k", 0.5652, 0.1301, 0.5], ["Si", "1e", "2/3", "1/3", 0], ["Si", "3j", 0.0503, 0.6162, 0], ["Si", "3k", 0.2772, 0.0379, 0.5]], "relaxed_in": "r²SCAN", "starting_structure": "a calculated one from the Alexandria database"}, "values": {"filled_shells": {"La 5d": {"electrons_per_atom": 2.5, "centre_eV": -3.06, "lower_mark_eV": -8.1, "upper_mark_eV": -0.5}, "La 4f": {"electrons_per_atom": 0.2, "centre_eV": -1.89, "lower_mark_eV": -5.1, "upper_mark_eV": -0.3}, "Co 3d": {"electrons_per_atom": 7.9, "centre_eV": -2.0, "lower_mark_eV": -4.0, "upper_mark_eV": -0.7}, "Si 3p": {"electrons_per_atom": 3.0, "centre_eV": -3.92, "lower_mark_eV": -6.7, "upper_mark_eV": -1.4}}, "states_at_the_fermi_level_per_eV_per_atom": 0.66, "mean_states_per_eV_per_atom_in_ranges_from_the_fermi_level": {"−1.5 to 0 eV": 1.34, "−0.3 to 0 eV": 0.58, "0 to 0.3 eV": 0.62, "0 to 1.5 eV": 0.6}, "shares_at_the_fermi_level_percent": {"Co 3d": 66, "Si 3p": 14, "La 5d": 9, "La 4f": 1, "the rest": 9}, "states_at_the_fermi_level_per_eV_per_atom_of_its_element": {"La 5d": 0.63, "La 4f": 0.084, "Co 3d": 0.77, "Si 3p": 0.28}}, "ground_state": {"method": "r²SCAN", "program": "our DFT code", "energy_above_hull_meV_per_atom": 80, "magnetic_order": "antiferromagnetic"}, "notes_on_the_results": {"notes": ["Within 1.5 eV of the Fermi level the density of states, per eV and atom and averaged over about 0.1 eV, is highest (1.88) at −1.40 eV. Within 1.5 eV of the Fermi level it is lowest (0.35) at the upper end of that range.", "The remaining notes are on the crystal's structure and ground state.", "In its magnetic order, a distortion shifts atoms by up to 0.02 Å, which is averaged out in the structure that is given."]}, "run_times": {"this_property": ["Our DFT code, r²SCAN single point with density of states (42 atoms, 120 k-points, 630-point k-mesh for the density of states, spin-polarised): 34 min on 16 vCPUs (Intel Xeon)."]}}